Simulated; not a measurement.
{"formula": "Co2SiO4", "space_group": "Imma", "property": "refractive index and optical absorption", "method": {"name": "r²SCAN+U by independent particles, moved to HSE06's gap, without excitons, local fields, phonons or spin–orbit coupling", "program": "dft", "known_error": "We have no test on magnets, and in our tests on 54 other crystals with direct gaps over 1.2 eV, it missed the refractive index measured below the gap by 3% on average."}, "notes": ["In a magnet one shift for all transitions is crude, and those within an ion's own shell, which colour many such crystals, are missing.", "The onsets share the error of HSE06's gap. In our tests on 44 magnetic insulators of 3d metals, HSE06 missed the measured gap, mostly an edge of absorption, by 0.7 eV on average, and was usually too wide.", "The remaining notes are on the crystal's structure and ground state.", "The measured crystal that matches it was made under high pressure, and may be only metastable at normal pressure.", "A real form can lie above another if it is made at high pressure or temperature. DFT can also misrank two forms, as r²SCAN puts rutile above anatase, and hcp Co above bcc.", "In our tests on oxides, the gap in r²SCAN with a U missed measured ones by 0.5 eV on average, and was about as often too wide as too narrow.", "r²SCAN+U can choose the wrong magnetic order, or give one to a crystal that really has none."], "caution": "Some of these results are doubtful; see the notes after them.", "structure": {"cell": {"a": 5.762, "b": 11.542, "c": 8.33}, "sites": [["Co", "4a", 0, 0, 0], ["Co", "4e", 0, 0.25, 0.0274], ["Co", "8g", 0.25, 0.624, 0.25], ["Si", "8h", 0, 0.1214, 0.3837], ["O", "4e", 0, 0.25, 0.2854], ["O", "4e", 0, 0.25, 0.7813], ["O", "8h", 0, 0.014, 0.2562], ["O", "16j", 0.2353, 0.1229, 0.4934]], "relaxed_in": "r²SCAN+U (U = 2.3 eV on Co)", "starting_structure": "a measured one from the Crystallography Open Database"}, "values": {"refractive_index_at_long_wavelengths": 1.88, "electronic_permittivity": 3.55, "refractive_index_at_589_nm": 1.92, "refractive_index_at_589_nm_by_polarisation": {"along a": 1.93, "along b": 1.92, "along c": 1.9}, "birefringence_at_long_wavelengths": 0.028, "birefringence_at_589_nm": 0.032, "abbe_number": 39, "onset_of_direct_absorption_at_1_per_μm_eV": 4.11, "onset_above_band_gap_eV": 0.27, "onset_of_direct_absorption_at_10_per_μm_eV": 5.45, "direct_absorption_at_589_nm_per_μm": 0, "efficiency_of_an_ideal_solar_cell_0.5_μm_thick_by_direct_absorption_percent": 0.0}, "measured": ["Measured: refractive index 1.93 (beta (modified spinel), at 589 nm, middle principal value).", "Measured: refractive index 1.95 (beta (modified spinel), at 589 nm, greatest principal value).", "Measured: refractive index 1.91 (beta (modified spinel), at 589 nm, least principal value)."], "ground_state": {"method": "r²SCAN+U", "program": "dft", "energy_above_hull_meV_per_atom": 23, "magnetic_order": "antiferromagnetic"}, "notes_on_the_results": {"notes": ["Every transition is moved up by 1.12 eV, which makes the least direct gap 3.85 eV, as in HSE06. That is also its band gap, to within 0.02 eV.", "The transition across r²SCAN+U's least direct gap is forbidden or nearly so: its Kane energy 2|p|²/m is under 0.01 eV. The first transition at that point whose mean Kane energy is 1 eV or more lies 2.70 eV higher.", "Some polarisation reaches 1 per μm at 3.95 eV, and at 4.39 eV all of them do, a spread of 0.44 eV. By axis, it is first reached at 4.12 eV along a, 4.39 eV along b and 3.95 eV along c. In between, the strongest absorption falls back to 1.2 per μm, at 4.06 eV.", "Up to 11 eV, the mean ε₂, smoothed by 0.1 eV, has a peak of 2.7 at 8.1 eV.", "The order of its spins splits polarisations that the given structure makes alike, so the spread of the onsets is unsure, and the birefringence may owe something to that order.", "The remaining notes are on the crystal's structure and ground state.", "The crystal lies 23 meV per atom above another structure of this formula, one from the Materials Project in space group Pnma."]}, "run_times": {"this_property": ["HSE06 single point with band energies (56 atoms, 12 k-points, bands at 6 k-points, spin-polarised): 2.8 min on 32 vCPUs (AMD EPYC).", "r²SCAN+U single point with independent-particle optics, 2 runs (56 atoms, 84 k-points, spin-polarised): 28 min (1 k-point for the optics, 159 empty bands) and 2.1 h (215 empty bands, k·p interpolation between the k-points) on 16 vCPUs (AMD EPYC).", "Together these used 43 vCPU-hours."]}}